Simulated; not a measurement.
{"material": "amorphous Al₀.₉Hf₀.₁O₁.₅₅ on monolayer MoTe₂", "family": "amorphous insulators on monolayer channels", "design": {"channel": "MoTe2", "host": "Al", "guest": "Hf", "share": 0.1, "nitrogen": 0}, "what": "one periodic stack of amorphous Al₀.₉Hf₀.₁O₁.₅₅ and monolayer MoTe₂, with two interfaces", "formula": "Al58Hf6Mo12H8O103Te24", "method": "A stack is periodic, with one perfect trigonal prismatic sheet of 12 formula units between the two faces of a film of the insulator. The film was melted and quenched alone by the learned potential PET-MAD, with every mass set to 25 u, and four hydrogens on each face, which extra anions balance (two H₂O in an oxide). Restraints kept it within 21 Å, the anions apart, and each hydrogen on an anion near its face. That potential, with D3's dispersion, laid the sheet on the film and set the stack's height. Then r²SCAN+rVV10 relaxed its atoms for up to about eight steps at Γ, and r²SCAN at one other k-point lined up the sheet and the film's middle by the potentials at their atoms. The insulator's edges are medians over 6 cells of the glass alone, which PET-MAD quenched and r²SCAN relaxed. They are from PBE0 with 1/ε∞ of exact exchange, in one snapshot of PET-MAD's zero-point and 300 K vibrations. The sheet is cut from the 2H crystal, as r²SCAN+rVV10 relaxes that. Its edges are the free sheet's in HSE06, each moved as spin–orbit coupling moves r²SCAN's. The code is our DFT code, but for the crystal, the spin–orbit shifts and the glass's ε∞, which are VASP's.", "check_against_measurements": {"summary": "This method failed its check, against 20 barriers for holes by photoemission on MoS₂ and WS₂ of one or more layers. A change of insulator was 1.31 eV off (root mean square), where 0.5 was allowed and predicting no change gives 1.28. The values were 1.0 eV off, and the worst, one each of TiO₂ and ZnO, 2.5 eV. Three changes of channel on silica were 0.95 eV off, against 0.57. Six conduction edges by internal photoemission were from 0.4 eV too low to 1.4 eV too high. These figures are from before hydrogen was tethered to the anions in the melt. The channel's gap, which the barrier for electrons subtracts, is unchecked, as are the density, the permittivity and the bonds.", "properties": {}}, "caveats": ["The barriers rest on the dipoles of the film's faces, which the potential and the assumed amount of hydrogen set, and the standard errors leave that out. The potential feels no long-range field, and nothing keeps a film unpolarised. So a stack's barriers are for the film's middle, between faces whose own can differ by 2 eV. An insulator that is grown on a sheet may meet it quite differently, and its screening of the sheet's gap isn't included.", "A stack has a gap if r²SCAN gives it over 0.3 eV at its one k-point. The others are averaged in, and the mean is unsound if they are the majority.", "By our own rule, a cell is partly crystallised if its cations' strongest Bragg peak is over half a perfect crystal's. Glassy ones have 0.15 to 0.4 of it, and some lie between.", "The hybrid's gaps of these glasses can miss those of real films by about 2 eV either way. Silica's is 9.9 eV against a measured 8.9 (Afanas'ev and Stesmans, 2000).", "The quick quench leaves defects in some films, such as molecules of water, or silicon with under four anions."], "this_stack": {"electron_barrier_ev": 1.472, "hole_barrier_ev": 4.262, "r2scan_gap_at_one_k_point_ev": 1.518}, "mean_of_all_stacks": {"electron_barrier_ev": 1.473, "hole_barrier_ev": 4.26, "percent_with_a_gap": 100.0}, "partly_crystallised": false, "strongest_bragg_peak_of_the_cations": 0.159, "closest_pair_across_without_hydrogen": {"atoms": "Te–Al", "angstrom": 2.88}, "hydrogens_on_no_anion": 0, "oxygens_with_two_or_more_hydrogens": 1, "quench_ps": 14.1, "structure_from_learned_potential": {"lattice_angstrom": [[12.271, 0.0, 0.0], [-6.135, 10.627, 0.0], [0.0, 0.0, 24.532]], "sites_fractional": [["Mo", 0.1649, 0.6559, 0.0844], ["Te", 0.8326, 0.3219, 0.0096], ["Te", 0.8307, 0.321, 0.1559], ["Mo", 0.3309, 0.9879, 0.0828], ["Te", 0.9994, 0.6556, 0.0102], ["Te", 0.9971, 0.6538, 0.1573], ["Mo", 0.1643, 0.155, 0.0838], ["Te", 0.8316, 0.8203, 0.0098], ["Te", 0.8298, 0.8215, 0.1568], ["Mo", 0.3314, 0.487, 0.0845], ["Te", 0.9992, 0.1553, 0.0097], ["Te", 0.9971, 0.1536, 0.1568], ["Mo", 0.497, 0.8208, 0.0826], ["Te", 0.1648, 0.488, 0.0127], ["Te", 0.1639, 0.4873, 0.1574], ["Mo", 0.4964, 0.3212, 0.0822], ["Te", 0.1617, 0.9863, 0.0115], ["Te", 0.1649, 0.9879, 0.1568], ["Mo", 0.6637, 0.655, 0.0831], ["Te", 0.3292, 0.3205, 0.0096], ["Te", 0.3313, 0.3199, 0.1573], ["Mo", 0.8317, 0.9878, 0.0823], ["Te", 0.495, 0.6526, 0.0098], ["Te", 0.4978, 0.6557, 0.1569], ["Mo", 0.6649, 0.1547, 0.0819], ["Te", 0.3301, 0.821, 0.0097], ["Te", 0.3325, 0.8228, 0.1567], ["Mo", 0.8318, 0.4884, 0.0831], ["Te", 0.497, 0.1542, 0.0092], ["Te", 0.4985, 0.1557, 0.1542], ["Mo", 0.9964, 0.82, 0.0843], ["Te", 0.6645, 0.4884, 0.0095], ["Te", 0.6635, 0.4874, 0.1556], ["Mo", 0.9976, 0.3203, 0.0838], ["Te", 0.664, 0.9868, 0.0085], ["Te", 0.6649, 0.9877, 0.1545], ["Al", 0.0906, 0.1904, 0.4469], ["Al", 0.3634, 0.4647, 0.4624], ["O", 0.4347, 0.147, 0.2846], ["O", 0.0977, 0.6561, 0.3419], ["O", 0.6046, 0.2818, 0.7065], ["Al", 0.7188, 0.2409, 0.3849], ["O", 0.6487, 0.5265, 0.6995], ["O", 0.3112, 0.0679, 0.9032], ["Al", 0.2009, 0.7036, 0.5818], ["O", 0.7411, 0.5317, 0.7904], ["O", 0.0543, 0.5047, 0.7097], ["Al", 0.6141, 0.7997, 0.6469], ["Hf", 0.872, 0.5122, 0.5901], ["O", 0.6735, 0.13, 0.6403], ["O", 0.2633, 0.3419, 0.5934], ["O", 0.1841, 0.6927, 0.5084], ["O", 0.2747, 0.8627, 0.5972], ["O", 0.9239, 0.9456, 0.7038], ["Al", 0.792, 0.7484, 0.5677], ["O", 0.0019, 0.6993, 0.8343], ["O", 0.6775, 0.4815, 0.4794], ["O", 0.478, 0.4814, 0.513], ["Al", 0.563, 0.3929, 0.5341], ["O", 0.8878, 0.0794, 0.627], ["Al", 0.0556, 0.6433, 0.6908], ["O", 0.5167, 0.0109, 0.8744], ["Al", 0.2398, 0.2115, 0.3376], ["Al", 0.4088, 0.7266, 0.4425], ["Al", 0.2287, 0.8209, 0.4613], ["O", 0.5067, 0.6265, 0.643], ["Al", 0.4665, 0.2463, 0.3433], ["Al", 0.0696, 0.6065, 0.8556], ["O", 0.3899, 0.3452, 0.3274], ["O", 0.2442, 0.3069, 0.4732], ["O", 0.6454, 0.1419, 0.2538], ["O", 0.5439, 0.78, 0.4004], ["O", 0.2525, 0.5942, 0.6071], ["Al", 0.9938, 0.2316, 0.3505], ["Al", 0.3697, 0.6434, 0.658], ["Al", 0.0839, 0.9956, 0.7223], ["O", 0.929, 0.4863, 0.522], ["Al", 0.5046, 0.736, 0.8053], ["Al", 0.0583, 0.032, 0.531], ["O", 0.9405, 0.1852, 0.4235], ["Al", 0.8985, 0.6956, 0.7751], ["O", 0.9987, 0.1311, 0.5134], ["O", 0.923, 0.6456, 0.425], ["O", 0.1813, 0.1271, 0.2783], ["Al", 0.1027, 0.8655, 0.8277], ["Al", 0.9138, 0.3576, 0.7014], ["O", 0.1302, 0.2264, 0.3753], ["O", 0.6909, 0.3372, 0.8482], ["O", 0.6004, 0.9048, 0.299], ["O", 0.0387, 0.3381, 0.6382], ["O", 0.8012, 0.6165, 0.5751], ["Hf", 0.6516, 0.0279, 0.8289], ["O", 0.312, 0.7806, 0.4148], ["O", 0.1775, 0.6338, 0.7994], ["O", 0.4695, 0.8074, 0.6597], ["Hf", 0.5931, 0.2322, 0.6276], ["O", 0.1456, 0.8604, 0.4089], ["O", 0.8296, 0.4042, 0.3692], ["Al", 0.7931, 0.9022, 0.7569], ["O", 0.4286, 0.6993, 0.8658], ["Al", 0.7576, 0.0091, 0.3241], ["O", 0.6603, 0.9107, 0.588], ["O", 0.3993, 0.1278, 0.6165], ["O", 0.751, 0.7868, 0.6308], ["Al", 0.6787, 0.2091, 0.5184], ["O", 0.3822, 0.3917, 0.6915], ["Al", 0.0057, 0.4855, 0.3597], ["O", 0.2928, 0.9812, 0.4857], ["Hf", 0.8466, 0.479, 0.4525], ["O", 0.0789, 0.2105, 0.8495], ["O", 0.3698, 0.1809, 0.7193], ["Al", 0.9597, 0.2152, 0.8026], ["O", 0.3586, 0.6709, 0.3243], ["O", 0.6027, 0.6539, 0.3193], ["O", 0.7411, 0.9493, 0.4745], ["Al", 0.6529, 0.5985, 0.7627], ["O", 0.1753, 0.6358, 0.907], ["Al", 0.0043, 0.1987, 0.6708], ["O", 0.0302, 0.4946, 0.4303], ["O", 0.21, 0.399, 0.7805], ["Hf", 0.288, 0.2026, 0.6517], ["Al", 0.7481, 0.4497, 0.7222], ["O", 0.1664, 0.0875, 0.7839], ["Al", 0.6208, 0.5884, 0.4667], ["O", 0.2986, 0.5633, 0.453], ["O", 0.6059, 0.4158, 0.3435], ["O", 0.781, 0.8942, 0.3582], ["Al", 0.5201, 0.7491, 0.327], ["O", 0.8155, 0.3977, 0.6564], ["O", 0.4878, 0.5181, 0.4144], ["O", 0.9042, 0.1179, 0.3026], ["O", 0.9185, 0.4735, 0.8754], ["O", 0.357, 0.8968, 0.3141], ["Al", 0.8595, 0.1128, 0.4843], ["O", 0.2607, 0.8898, 0.8198], ["O", 0.0606, 0.9491, 0.872], ["O", 0.3584, 0.3385, 0.812], ["O", 0.6756, 0.7256, 0.5187], ["O", 0.6885, 0.339, 0.5586], ["Al", 0.1431, 0.5333, 0.4807], ["Al", 0.2741, 0.7459, 0.3416], ["O", 0.311, 0.1438, 0.3814], ["Al", 0.223, 0.0228, 0.4289], ["O", 0.9089, 0.752, 0.3296], ["O", 0.9398, 0.9031, 0.5698], ["O", 0.2031, 0.779, 0.7076], ["Al", 0.3814, 0.0847, 0.5433], ["Al", 0.0152, 0.7357, 0.3711], ["O", 0.3038, 0.569, 0.7194], ["O", 0.0333, 0.3788, 0.3291], ["O", 0.782, 0.1509, 0.5357], ["Al", 0.6237, 0.8415, 0.5241], ["O", 0.1198, 0.4218, 0.5272], ["Al", 0.0447, 0.0574, 0.8331], ["Al", 0.5295, 0.9262, 0.7129], ["O", 0.0335, 0.8541, 0.7632], ["O", 0.0121, 0.3861, 0.8094], ["O", 0.5341, 0.3881, 0.607], ["O", 0.4223, 0.2443, 0.5182], ["Al", 0.8505, 0.3504, 0.8242], ["O", 0.4429, 0.1472, 0.8077], ["O", 0.4237, 0.9926, 0.7], ["O", 0.8211, 0.3708, 0.7561], ["O", 0.6755, 0.8988, 0.7075], ["Al", 0.2957, 0.2742, 0.5358], ["Al", 0.28, 0.9255, 0.6614], ["O", 0.7325, 0.2701, 0.4548], ["Hf", 0.5284, 0.0396, 0.3129], ["Al", 0.2779, 0.786, 0.772], ["O", 0.1072, 0.0477, 0.4595], ["Al", 0.5161, 0.4953, 0.3464], ["O", 0.0499, 0.637, 0.6177], ["O", 0.6598, 0.8716, 0.8116], ["O", 0.1213, 0.1601, 0.6842], ["Al", 0.3315, 0.1962, 0.7861], ["O", 0.9066, 0.0366, 0.798], ["Al", 0.4952, 0.1375, 0.7394], ["O", 0.9333, 0.2267, 0.7281], ["Al", 0.3858, 0.0221, 0.857], ["Al", 0.8866, 0.9358, 0.6356], ["Al", 0.7498, 0.0741, 0.6008], ["Al", 0.1658, 0.4186, 0.5922], ["O", 0.7235, 0.7089, 0.4185], ["Al", 0.3592, 0.4647, 0.7491], ["O", 0.1818, 0.9929, 0.6701], ["Al", 0.7022, 0.8423, 0.4205], ["O", 0.2049, 0.1157, 0.5642], ["O", 0.5329, 0.1023, 0.5426], ["O", 0.7028, 0.0971, 0.3621], ["O", 0.4358, 0.8168, 0.7686], ["O", 0.2609, 0.4472, 0.8969], ["Al", 0.1472, 0.4952, 0.7625], ["Al", 0.7707, 0.743, 0.3474], ["Al", 0.5228, 0.4895, 0.6542], ["O", 0.5593, 0.1843, 0.3686], ["O", 0.4741, 0.7862, 0.5046], ["O", 0.7816, 0.7516, 0.771], ["O", 0.5106, 0.6009, 0.7746], ["Al", 0.291, 0.5982, 0.896], ["O", 0.9086, 0.6163, 0.7154], ["O", 0.6027, 0.0681, 0.7595], ["O", 0.8145, 0.1898, 0.8378], ["Al", 0.2305, 0.3462, 0.8446], ["H", 0.0927, 0.0861, 0.2724], ["H", 0.7319, 0.1621, 0.2532], ["H", 0.3497, 0.1041, 0.2706], ["H", 0.693, 0.436, 0.3474], ["H", 0.6995, 0.4157, 0.8296], ["H", 0.8634, 0.4968, 0.8933], ["H", 0.6063, 0.2695, 0.8395], ["H", 0.2201, 0.0304, 0.9018]]}, "structure_after_r2scan": {"lattice_angstrom": [[12.271, 0.0, 0.0], [-6.135, 10.627, 0.0], [0.0, 0.0, 24.532]], "sites_fractional": [["Mo", 0.2272, 0.7193, 0.0835], ["Te", 0.8967, 0.3674, 0.0051], ["Te", 0.8935, 0.3634, 0.1575], ["Mo", 0.4117, 0.0329, 0.081], ["Te", 0.0604, 0.7018, 0.0065], ["Te", 0.0589, 0.6986, 0.1603], ["Mo", 0.2281, 0.2168, 0.0817], ["Te", 0.8944, 0.865, 0.0053], ["Te", 0.8933, 0.8683, 0.1596], ["Mo", 0.4142, 0.5327, 0.0827], ["Te", 0.0623, 0.2001, 0.0044], ["Te", 0.0613, 0.2001, 0.1581], ["Mo", 0.5426, 0.8479, 0.0814], ["Te", 0.2348, 0.54, 0.0201], ["Te", 0.2285, 0.5332, 0.1484], ["Mo", 0.5444, 0.3506, 0.08], ["Te", 0.2254, 0.0306, 0.0174], ["Te", 0.229, 0.0331, 0.1475], ["Mo", 0.728, 0.7174, 0.0825], ["Te", 0.3937, 0.3665, 0.0043], ["Te", 0.3956, 0.3643, 0.1588], ["Mo", 0.9118, 0.0328, 0.0811], ["Te", 0.5621, 0.6988, 0.0053], ["Te", 0.5613, 0.7006, 0.1592], ["Mo", 0.7274, 0.215, 0.0801], ["Te", 0.3916, 0.8644, 0.005], ["Te", 0.3967, 0.8695, 0.1592], ["Mo", 0.9113, 0.5329, 0.0823], ["Te", 0.5605, 0.1996, 0.0035], ["Te", 0.5623, 0.2029, 0.1559], ["Mo", 0.0417, 0.8484, 0.0836], ["Te", 0.7297, 0.5347, 0.0153], ["Te", 0.7267, 0.5325, 0.1479], ["Mo", 0.0462, 0.3502, 0.0812], ["Te", 0.7267, 0.0305, 0.0142], ["Te", 0.7283, 0.0322, 0.146], ["Al", 0.0815, 0.1834, 0.4466], ["Al", 0.3538, 0.4576, 0.4621], ["O", 0.4306, 0.1422, 0.2824], ["O", 0.0874, 0.6484, 0.3424], ["O", 0.586, 0.273, 0.705], ["Al", 0.709, 0.2306, 0.3845], ["O", 0.6343, 0.5181, 0.7018], ["O", 0.2914, 0.0974, 0.8728], ["Al", 0.1887, 0.6927, 0.5834], ["O", 0.7256, 0.5208, 0.792], ["O", 0.036, 0.4893, 0.7103], ["Al", 0.5991, 0.7895, 0.6472], ["Hf", 0.8607, 0.5044, 0.5894], ["O", 0.6673, 0.1298, 0.6399], ["O", 0.2525, 0.3316, 0.5943], ["O", 0.1734, 0.6847, 0.5097], ["O", 0.2605, 0.8509, 0.6001], ["O", 0.907, 0.9318, 0.7052], ["Al", 0.7815, 0.7424, 0.5671], ["O", 0.9851, 0.6871, 0.836], ["O", 0.6682, 0.4763, 0.4788], ["O", 0.4704, 0.4794, 0.5122], ["Al", 0.5537, 0.3912, 0.5333], ["O", 0.872, 0.0684, 0.628], ["Al", 0.0392, 0.6293, 0.6923], ["O", 0.4973, 0.9972, 0.8753], ["Al", 0.2306, 0.2029, 0.3368], ["Al", 0.3986, 0.7189, 0.4412], ["Al", 0.2191, 0.8137, 0.4625], ["O", 0.4929, 0.6162, 0.6442], ["Al", 0.4584, 0.239, 0.3419], ["Al", 0.0491, 0.5889, 0.8563], ["O", 0.381, 0.3369, 0.3269], ["O", 0.235, 0.2995, 0.4737], ["O", 0.6513, 0.1328, 0.2567], ["O", 0.5342, 0.7745, 0.3993], ["O", 0.24, 0.5833, 0.6084], ["Al", 0.9859, 0.2242, 0.3501], ["Al", 0.3548, 0.6301, 0.6604], ["Al", 0.0666, 0.9814, 0.7239], ["O", 0.9219, 0.4806, 0.522], ["Al", 0.4827, 0.7189, 0.8097], ["Al", 0.047, 0.0223, 0.53], ["O", 0.9319, 0.1791, 0.4236], ["Al", 0.882, 0.6831, 0.7771], ["O", 0.9889, 0.1233, 0.5132], ["O", 0.9113, 0.6354, 0.4244], ["O", 0.1746, 0.1197, 0.2775], ["Al", 0.085, 0.8531, 0.83], ["Al", 0.8925, 0.3446, 0.7028], ["O", 0.1208, 0.217, 0.375], ["O", 0.6697, 0.3214, 0.8489], ["O", 0.589, 0.8952, 0.2974], ["O", 0.0265, 0.3268, 0.6368], ["O", 0.8005, 0.6162, 0.5728], ["Hf", 0.6339, 0.0134, 0.8304], ["O", 0.2994, 0.7714, 0.4155], ["O", 0.1566, 0.62, 0.7997], ["O", 0.4531, 0.7946, 0.6616], ["Hf", 0.5843, 0.2296, 0.6258], ["O", 0.1342, 0.8515, 0.4103], ["O", 0.8213, 0.3942, 0.3693], ["Al", 0.774, 0.8883, 0.758], ["O", 0.4037, 0.6792, 0.8696], ["Al", 0.7456, 0.0029, 0.3215], ["O", 0.6435, 0.9017, 0.5885], ["O", 0.3886, 0.1294, 0.6183], ["O", 0.7374, 0.7786, 0.63], ["Al", 0.6658, 0.1999, 0.5182], ["O", 0.3712, 0.3795, 0.6927], ["Al", 0.9973, 0.4779, 0.3597], ["O", 0.2831, 0.9752, 0.4863], ["Hf", 0.8371, 0.4697, 0.4524], ["O", 0.0569, 0.1967, 0.8501], ["O", 0.3472, 0.1641, 0.7267], ["Al", 0.9406, 0.2042, 0.8036], ["O", 0.3475, 0.662, 0.3258], ["O", 0.5928, 0.6463, 0.3191], ["O", 0.7312, 0.9425, 0.4742], ["Al", 0.636, 0.5872, 0.7656], ["O", 0.1516, 0.6147, 0.9081], ["Al", 0.9896, 0.1895, 0.6709], ["O", 0.0214, 0.4873, 0.4304], ["O", 0.1896, 0.3838, 0.782], ["Hf", 0.2755, 0.1909, 0.6579], ["Al", 0.7319, 0.4411, 0.7232], ["O", 0.1426, 0.0761, 0.7841], ["Al", 0.6118, 0.584, 0.4657], ["O", 0.2887, 0.556, 0.4527], ["O", 0.5972, 0.4091, 0.3441], ["O", 0.7704, 0.8881, 0.3563], ["Al", 0.5092, 0.7414, 0.3262], ["O", 0.8, 0.3913, 0.6568], ["O", 0.4779, 0.5113, 0.4135], ["O", 0.8934, 0.1134, 0.3023], ["O", 0.895, 0.4615, 0.8751], ["O", 0.3491, 0.8903, 0.3163], ["Al", 0.8498, 0.1062, 0.4843], ["O", 0.2456, 0.8803, 0.8217], ["O", 0.0467, 0.941, 0.8738], ["O", 0.3395, 0.326, 0.812], ["O", 0.6648, 0.7192, 0.5186], ["O", 0.6836, 0.3337, 0.5573], ["Al", 0.1336, 0.5262, 0.4811], ["Al", 0.2636, 0.7383, 0.342], ["O", 0.3024, 0.1351, 0.3807], ["Al", 0.2131, 0.0148, 0.4285], ["O", 0.8987, 0.7443, 0.3299], ["O", 0.9282, 0.8972, 0.57], ["O", 0.1864, 0.7652, 0.7102], ["Al", 0.3657, 0.0816, 0.5449], ["Al", 0.0048, 0.7279, 0.3712], ["O", 0.2876, 0.5522, 0.7208], ["O", 0.0293, 0.3734, 0.3302], ["O", 0.7683, 0.1405, 0.5353], ["Al", 0.6129, 0.8346, 0.524], ["O", 0.112, 0.4145, 0.5272], ["Al", 0.0217, 0.0433, 0.8338], ["Al", 0.5118, 0.9107, 0.7155], ["O", 0.0172, 0.8411, 0.7652], ["O", 0.9917, 0.3749, 0.8104], ["O", 0.5386, 0.3934, 0.6062], ["O", 0.4135, 0.2421, 0.5197], ["Al", 0.8283, 0.3369, 0.8254], ["O", 0.4486, 0.1439, 0.8069], ["O", 0.4082, 0.9807, 0.701], ["O", 0.8, 0.357, 0.7567], ["O", 0.659, 0.8853, 0.7084], ["Al", 0.2829, 0.2644, 0.5369], ["Al", 0.2615, 0.908, 0.6649], ["O", 0.72, 0.2608, 0.4545], ["Hf", 0.5204, 0.0329, 0.311], ["Al", 0.2598, 0.772, 0.7752], ["O", 0.0961, 0.0397, 0.4582], ["Al", 0.5064, 0.4876, 0.3456], ["O", 0.0377, 0.6252, 0.6192], ["O", 0.6382, 0.8551, 0.8135], ["O", 0.1033, 0.1463, 0.6831], ["Al", 0.312, 0.1739, 0.7978], ["O", 0.8835, 0.0231, 0.7989], ["Al", 0.4799, 0.1286, 0.7377], ["O", 0.9184, 0.2175, 0.7283], ["Al", 0.3752, 0.0177, 0.8539], ["Al", 0.8742, 0.9268, 0.6366], ["Al", 0.7362, 0.0654, 0.601], ["Al", 0.1549, 0.4079, 0.5923], ["O", 0.7144, 0.7051, 0.418], ["Al", 0.342, 0.4447, 0.7527], ["O", 0.1675, 0.9797, 0.6725], ["Al", 0.6927, 0.8387, 0.4189], ["O", 0.196, 0.1028, 0.5616], ["O", 0.5194, 0.1004, 0.5451], ["O", 0.6884, 0.0834, 0.3639], ["O", 0.4166, 0.8017, 0.7711], ["O", 0.2397, 0.4271, 0.8999], ["Al", 0.1297, 0.4816, 0.7634], ["Al", 0.7608, 0.7371, 0.3467], ["Al", 0.5113, 0.4811, 0.6551], ["O", 0.5513, 0.1775, 0.3668], ["O", 0.4642, 0.7793, 0.5031], ["O", 0.7653, 0.74, 0.7732], ["O", 0.4923, 0.5862, 0.7778], ["Al", 0.2697, 0.5782, 0.9042], ["O", 0.894, 0.6052, 0.7173], ["O", 0.5892, 0.0523, 0.7599], ["O", 0.7947, 0.1773, 0.8382], ["Al", 0.21, 0.331, 0.846], ["H", 0.0858, 0.0753, 0.27], ["H", 0.7371, 0.1629, 0.246], ["H", 0.3488, 0.103, 0.265], ["H", 0.6843, 0.4285, 0.346], ["H", 0.6789, 0.4011, 0.8321], ["H", 0.8413, 0.4859, 0.8937], ["H", 0.5867, 0.2534, 0.8365], ["H", 0.2066, 0.0488, 0.889]]}, "definitions": "The barrier for holes is the channel's valence edge less the insulator's, and that for electrons is the insulator's conduction edge less the channel's. By our own rule, the glass's valence edge passes over one filled level for every 20 anions, which in oxides usually puts it 0.2 to 0.7 eV under the highest, and with nitrogen can put it further. Its conduction edge passes over up to as many empty levels that are spread over fewer than ten atoms.", "run_times": ["r²SCAN and HSE06 on the channel in our DFT code, 2 runs (3 to 12 atoms): 17 to 235 s each on 16 vCPUs (AMD EPYC, Intel Xeon).", "melt, quench and vibrations of the glass with PET-MAD, 6 runs (120 atoms): 1,011 to 3,952 s each on 4 vCPUs (AMD EPYC, Intel Xeon).", "r²SCAN relaxation of the glass in our DFT code, 6 runs (120 atoms): 106 to 282 s each on 16 vCPUs (AMD EPYC, Intel Xeon).", "levels of the glass in our DFT code, once with HSE06 and twice with dielectric-dependent PBE0, 6 runs (120 atoms): 231 to 403 s each on 16 vCPUs (AMD EPYC, Intel Xeon).", "melt and quench of the film with PET-MAD, 16 runs (175 atoms): 2,437 to 3,177 s each on 4 vCPUs (AMD EPYC).", "relaxation of the sheet on the film with PET-MAD and D3, 16 runs (211 atoms): 517 to 1,259 s each on 4 vCPUs (AMD EPYC).", "r²SCAN+rVV10 relaxation of the stack in our DFT code, 16 runs (211 atoms): 103 to 193 s each on 16 vCPUs (AMD EPYC, Intel Xeon)."]}